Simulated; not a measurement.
{"formula": "Ba4Pd3Pt", "space_group": "Pmm2", "property": "electric field gradients and quadrupole couplings", "method": {"name": "r²SCAN", "program": "our DFT code", "known_error": "These runs use's own PAW data, which differ from the ground state's."}, "notes": ["The gradients are for atoms at rest. Vzz is the tensor's principal value of largest size. A coupling is the size of eQVzz/h, for the isotope's tabulated quadrupole moment Q (Stone, IAEA, INDC(NDS)-0833, 2021). A site's number counts its element's sites in the structure's order.", "Spin–orbit coupling is left out, which can move the gradients at and beside Pt. In our tests it moved some heavy elements' by next to nothing, and Bi's in Bi₂Se₃ by over half.", "We haven't compared a gradient at Pt with measurement, so the known error doesn't cover it."], "caution": "Some of these results are doubtful; see the notes after them.", "values": {"sites": {"Ba1": {"Vzz_1e21_V_per_m2": -5.74, "asymmetry": 0.46, "isotope": "137Ba", "quadrupole_coupling_size_MHz": 32.7, "highest_NQR_line_MHz": 16.9}, "Ba2": {"Vzz_1e21_V_per_m2": -3.86, "asymmetry": 0.02, "isotope": "137Ba", "quadrupole_coupling_size_MHz": 22.0, "highest_NQR_line_MHz": 11.0}, "Ba3": {"Vzz_1e21_V_per_m2": -4.19, "asymmetry": 0.64, "isotope": "137Ba", "quadrupole_coupling_size_MHz": 23.9, "highest_NQR_line_MHz": 12.7}, "Ba4": {"Vzz_1e21_V_per_m2": -3.3, "asymmetry": 0.85, "isotope": "137Ba", "quadrupole_coupling_size_MHz": 18.8, "highest_NQR_line_MHz": 10.5}, "Pd1": {"Vzz_1e21_V_per_m2": 7.49, "asymmetry": 0.61, "isotope": "105Pd", "quadrupole_coupling_size_MHz": 120, "highest_NQR_line_MHz": 33.7}, "Pd2": {"Vzz_1e21_V_per_m2": 7.77, "asymmetry": 0.49, "isotope": "105Pd", "quadrupole_coupling_size_MHz": 124, "highest_NQR_line_MHz": 35.6}, "Pd3": {"Vzz_1e21_V_per_m2": 7.33, "asymmetry": 0.46, "isotope": "105Pd", "quadrupole_coupling_size_MHz": 117, "highest_NQR_line_MHz": 33.8}, "Pt": {"Vzz_1e21_V_per_m2": 18.0, "asymmetry": 0.72, "Vzz_axis": "along a"}}}, "structure": {"cell": {"a": 4.412, "b": 4.682, "c": 11.74}, "sites": [["Ba", "1a", 0, 0, 0], ["Ba", "1b", 0, 0.5, 0.2723], ["Ba", "1c", 0.5, 0, 0.5009], ["Ba", "1d", 0.5, 0.5, 0.7811], ["Pd", "1a", 0, 0, 0.7077], ["Pd", "1b", 0, 0.5, 0.5716], ["Pd", "1c", 0.5, 0, 0.2082], ["Pt", "1d", 0.5, 0.5, 0.0647]], "relaxed_in": "r²SCAN", "starting_structure": "a calculated one from the Alexandria database"}, "ground_state": {"method": "r²SCAN", "program": "our DFT code", "energy_above_hull_meV_per_atom": 14, "magnetic_order": "none"}, "notes_on_the_results": {"notes": ["By Löwdin's projections in our DFT code, Pt's d orbitals hold 9.22 electrons, and dxy + dx²−y² − (dxz + dyz)/2 − dz² is −0.01, with z along the axis of Vzz. These counts move charge from anions to cations, so they compare only between sites with like neighbours, and to about 0.03 electron. A positive imbalance makes Vzz more positive, but uneven p orbitals, which aren't counted, often outweigh it.", "The gradient at Pd1, Pd2, Pd3 and Pt is what is left of large parts that cancel. In our repeats of gradients over 0.3 × 10²¹ V/m² that passed our other checks, our DFT code's and VASP's sizes differed by over a quarter at 3 of 36 sites of Pd.", "At Ba1, Ba2, Ba3, Ba4, Pd1, Pd2 and Pd3, a coarser mesh of k-points may change the gradient by up to a quarter, or by 0.04 × 10²¹ V/m² where it is small.", "Where the asymmetry is near 1, Vzz's sign and axis say little."]}, "run_times": {"this_property": ["Our DFT code, r²SCAN single point with electric field gradients (8 atoms, 1,560 k-points): 4.3 min on 4 vCPUs (Intel Xeon).", "Our DFT code, r²SCAN single point with electric field gradients on a coarser k-mesh as a check (8 atoms, 792 k-points): 60 s on 4 vCPUs (Intel Xeon).", "Our DFT code, r²SCAN single point (8 atoms, 336 k-points): 52 s on 4 vCPUs (AMD EPYC).", "Together these used 25 vCPU-minutes."]}}